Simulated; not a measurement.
{"series": "ZrO2 with 2 La on cation sites and 2 X on anion sites, in a cell of 32 formula units, stress-free", "what_changes": "the element X", "about": "These values are gathered from the members' own records, and the series may have further members that aren't given here. A pair of members is compared in the methods that have both. The methods disagree on it if two put it in opposite orders, each by more than any stated margin, and it's otherwise too close to tell if one is within that margin. Signs are counted likewise. A percentage is null where the mean size is within the margin. Agreement between methods doesn't show that they're right.", "quantities": [{"quantity": "the monoclinic (P2₁/c) phase's energy over the polar phase's, in meV per formula unit", "methods_and_checks": ["DFT, from structures that the learned potential PET-MAD proposed. Each semilocal functional has its own relaxations, and any other method is a single point on those of r²SCAN+rVV10. The nearest checks against measurements follow, for r²SCAN+rVV10. The tetragonal phase's energy over the monoclinic's at 0 K, against the heats of that change in hot HfO2 and ZrO2: 28% too high on 2 values (mark 30%); the change is 98% off. This missed our marks. Whether the dopants with which one lab found a high remanent polarisation (Y, La, Sr, Ba, Nd, Sm and Er) favour polar over monoclinic HfO2, at 6.25%, more than those with a low one (Al, Ga, In, Mg, Co and Ni): 42 of 42 pairs go the right way. This met our marks. The order within either group wasn't tested. Which way HfO2's phases move with more Y, Sr, Ba, Mg or Ce, against experiment: 5 of 6 go the right way. This met our marks. The wrong one is Mg's."], "members": [{"member": "F", "r²SCAN+rVV10": -15.0, "r²SCAN": -30.3, "PBEsol": -33.4, "LDA": -19.2, "HSE06": -42.3}, {"member": "Cl", "r²SCAN+rVV10": -33.0, "r²SCAN": -44.0, "PBEsol": -46.7, "LDA": -36.7, "HSE06": -53.7}, {"member": "H", "r²SCAN+rVV10": -8.0, "r²SCAN": -22.8, "PBEsol": -24.8, "LDA": -11.5, "HSE06": -33.5}], "agreement": {"margin": 2.0, "all methods": {"on_each_member's_sign": {"agree": 3, "disagree": 0}, "on_each_pair's_order": {"agree": 3, "disagree": 0}}, "r²SCAN against r²SCAN+rVV10": {"on_each_member's_sign": {"agree": 3, "disagree": 0}, "on_each_pair's_order": {"agree": 3, "disagree": 0}, "mean_difference": -13.7, "mean_absolute_difference_as_percent_of_the_mean_size": 73.4, "mean_absolute_difference_in_changes_between_members_as_percent_of_their_mean_size": 17.2}, "PBEsol against r²SCAN+rVV10": {"on_each_member's_sign": {"agree": 3, "disagree": 0}, "on_each_pair's_order": {"agree": 3, "disagree": 0}, "mean_difference": -16.3, "mean_absolute_difference_as_percent_of_the_mean_size": 87.3, "mean_absolute_difference_in_changes_between_members_as_percent_of_their_mean_size": 18.8}, "LDA against r²SCAN+rVV10": {"on_each_member's_sign": {"agree": 3, "disagree": 0}, "on_each_pair's_order": {"agree": 3, "disagree": 0}, "mean_difference": -3.8, "mean_absolute_difference_as_percent_of_the_mean_size": 20.4, "mean_absolute_difference_in_changes_between_members_as_percent_of_their_mean_size": 2.8}, "HSE06 against r²SCAN+rVV10": {"on_each_member's_sign": {"agree": 3, "disagree": 0}, "on_each_pair's_order": {"agree": 3, "disagree": 0}, "mean_difference": -24.5, "mean_absolute_difference_as_percent_of_the_mean_size": 131.2, "mean_absolute_difference_in_changes_between_members_as_percent_of_their_mean_size": 26.4}}}, {"quantity": "the tetragonal (P4₂/nmc) phase's energy over the polar phase's, in meV per formula unit", "methods_and_checks": ["DFT, from structures that the learned potential PET-MAD proposed. Each semilocal functional has its own relaxations, and any other method is a single point on those of r²SCAN+rVV10. The nearest checks against measurements follow, for r²SCAN+rVV10. The tetragonal phase's energy over the monoclinic's at 0 K, against the heats of that change in hot HfO2 and ZrO2: 28% too high on 2 values (mark 30%); the change is 98% off. This missed our marks. Whether the dopants with which one lab found a high remanent polarisation (Y, La, Sr, Ba, Nd, Sm and Er) favour polar over monoclinic HfO2, at 6.25%, more than those with a low one (Al, Ga, In, Mg, Co and Ni): 42 of 42 pairs go the right way. This met our marks. The order within either group wasn't tested. Which way HfO2's phases move with more Y, Sr, Ba, Mg or Ce, against experiment: 5 of 6 go the right way. This met our marks. The wrong one is Mg's."], "members": [{"member": "F", "r²SCAN+rVV10": 17.5, "r²SCAN": 21.4, "PBEsol": 15.9, "LDA": 0.8, "HSE06": 22.6}, {"member": "Cl", "note": "Its own record lists a doubt. The cell that is listed as tetragonal is so only on average. It has distorted with the cell's own period, and only 37% of the Hf and Zr that could have eight bonds keep them. An undistorted tetragonal phase would lie higher.", "r²SCAN+rVV10": 18.3, "r²SCAN": 16.0, "PBEsol": 12.8, "LDA": 8.3, "HSE06": 12.2}, {"member": "H", "r²SCAN+rVV10": 24.3, "r²SCAN": 27.3, "PBEsol": 20.8, "LDA": 6.4, "HSE06": 27.3}], "agreement": {"margin": 2.0, "all methods": {"on_each_member's_sign": {"agree": 2, "disagree": 0, "too_close_to_tell": 1}, "on_each_pair's_order": {"agree": 1, "disagree": 1, "too_close_to_tell": 1}}, "r²SCAN against r²SCAN+rVV10": {"on_each_member's_sign": {"agree": 3, "disagree": 0}, "on_each_pair's_order": {"agree": 2, "disagree": 0, "too_close_to_tell": 1}, "mean_difference": 1.53, "mean_absolute_difference_as_percent_of_the_mean_size": 15.3, "mean_absolute_difference_in_changes_between_members_as_percent_of_their_mean_size": 91.2}, "PBEsol against r²SCAN+rVV10": {"on_each_member's_sign": {"agree": 3, "disagree": 0}, "on_each_pair's_order": {"agree": 2, "disagree": 0, "too_close_to_tell": 1}, "mean_difference": -3.53, "mean_absolute_difference_as_percent_of_the_mean_size": 17.6, "mean_absolute_difference_in_changes_between_members_as_percent_of_their_mean_size": 57.4}, "LDA against r²SCAN+rVV10": {"on_each_member's_sign": {"agree": 2, "disagree": 0, "too_close_to_tell": 1}, "on_each_pair's_order": {"agree": 1, "disagree": 0, "too_close_to_tell": 2}, "mean_difference": -14.9, "mean_absolute_difference_as_percent_of_the_mean_size": 74.2, "mean_absolute_difference_in_changes_between_members_as_percent_of_their_mean_size": 116.2}, "HSE06 against r²SCAN+rVV10": {"on_each_member's_sign": {"agree": 3, "disagree": 0}, "on_each_pair's_order": {"agree": 2, "disagree": 0, "too_close_to_tell": 1}, "mean_difference": 0.667, "mean_absolute_difference_as_percent_of_the_mean_size": 23.6, "mean_absolute_difference_in_changes_between_members_as_percent_of_their_mean_size": 164.7}}}, {"quantity": "the polar phase's gap, in eV", "methods_and_checks": ["DFT, from structures that the learned potential PET-MAD proposed. Each semilocal functional has its own relaxations, and any other method is a single point on those of r²SCAN+rVV10. The gap counts a defect's level. The nearest checks against measurements follow. The HSE06 gap, against a film of Hf0.5Zr0.5O2: 6% too high on 1 value (mark 10%). This met our marks."], "members": [{"member": "F", "r²SCAN+rVV10": 4.38, "r²SCAN": 4.4, "PBEsol": 3.86, "LDA": 3.86, "HSE06": 5.5}, {"member": "Cl", "r²SCAN+rVV10": 4.2, "r²SCAN": 4.21, "PBEsol": 3.68, "LDA": 3.69, "HSE06": 5.3}, {"member": "H", "r²SCAN+rVV10": 4.29, "r²SCAN": 4.31, "PBEsol": 3.76, "LDA": 3.75, "HSE06": 5.35}], "agreement": {"margin": 0.03, "all methods": {"on_each_member's_sign": {"agree": 3, "disagree": 0}, "on_each_pair's_order": {"agree": 3, "disagree": 0}}, "r²SCAN against r²SCAN+rVV10": {"on_each_member's_sign": {"agree": 3, "disagree": 0}, "on_each_pair's_order": {"agree": 3, "disagree": 0}, "mean_difference": 0.0167, "mean_absolute_difference_as_percent_of_the_mean_size": 0.4, "mean_absolute_difference_in_changes_between_members_as_percent_of_their_mean_size": 5.6}, "PBEsol against r²SCAN+rVV10": {"on_each_member's_sign": {"agree": 3, "disagree": 0}, "on_each_pair's_order": {"agree": 3, "disagree": 0}, "mean_difference": -0.523, "mean_absolute_difference_as_percent_of_the_mean_size": 12.2, "mean_absolute_difference_in_changes_between_members_as_percent_of_their_mean_size": 5.6}, "LDA against r²SCAN+rVV10": {"on_each_member's_sign": {"agree": 3, "disagree": 0}, "on_each_pair's_order": {"agree": 3, "disagree": 0}, "mean_difference": -0.523, "mean_absolute_difference_as_percent_of_the_mean_size": 12.2, "mean_absolute_difference_in_changes_between_members_as_percent_of_their_mean_size": 16.7}, "HSE06 against r²SCAN+rVV10": {"on_each_member's_sign": {"agree": 3, "disagree": 0}, "on_each_pair's_order": {"agree": 3, "disagree": 0}, "mean_difference": 1.09, "mean_absolute_difference_as_percent_of_the_mean_size": 25.5, "mean_absolute_difference_in_changes_between_members_as_percent_of_their_mean_size": 33.3}}}, {"quantity": "the barrier to uniform reversal by the tetragonal structure, in meV per formula unit", "methods_and_checks": ["DFT, from structures that the learned potential PET-MAD proposed. Each semilocal functional has its own relaxations, and any other method is a single point on those of r²SCAN+rVV10. A barrier is its top over the starting state, so it leaves out the larger climb from any lower structure on the way. Barriers have no measured values. The nearest checks against measurements follow, for r²SCAN+rVV10. The steepest slope of a uniform reversal's energy against its polarisation, on the route where it's least, against the coercive fields along c of (111) HfO2 films with Ce, Y or Zr: 7.7 times as large on 5 values (mark 50%). This missed our marks. Films switch by nuclei and moving walls."], "members": [{"member": "F", "r²SCAN+rVV10": 37.9, "r²SCAN": 37.0, "PBEsol": 35.8, "LDA": 32.7, "HSE06": 37.3}, {"member": "Cl", "r²SCAN+rVV10": 73.8, "r²SCAN": 67.9, "PBEsol": 66.7, "LDA": 66.3, "HSE06": 67.3}, {"member": "H", "r²SCAN+rVV10": 51.9, "r²SCAN": 49.7, "PBEsol": 48.6, "LDA": 46.9, "HSE06": 49.0}], "agreement": {"margin": 2.0, "all methods": {"on_each_member's_sign": {"agree": 3, "disagree": 0}, "on_each_pair's_order": {"agree": 3, "disagree": 0}}, "r²SCAN against r²SCAN+rVV10": {"on_each_member's_sign": {"agree": 3, "disagree": 0}, "on_each_pair's_order": {"agree": 3, "disagree": 0}, "mean_difference": -3.0, "mean_absolute_difference_as_percent_of_the_mean_size": 5.5, "mean_absolute_difference_in_changes_between_members_as_percent_of_their_mean_size": 13.9}, "PBEsol against r²SCAN+rVV10": {"on_each_member's_sign": {"agree": 3, "disagree": 0}, "on_each_pair's_order": {"agree": 3, "disagree": 0}, "mean_difference": -4.17, "mean_absolute_difference_as_percent_of_the_mean_size": 7.6, "mean_absolute_difference_in_changes_between_members_as_percent_of_their_mean_size": 13.9}, "LDA against r²SCAN+rVV10": {"on_each_member's_sign": {"agree": 3, "disagree": 0}, "on_each_pair's_order": {"agree": 3, "disagree": 0}, "mean_difference": -5.9, "mean_absolute_difference_as_percent_of_the_mean_size": 10.8, "mean_absolute_difference_in_changes_between_members_as_percent_of_their_mean_size": 7.0}, "HSE06 against r²SCAN+rVV10": {"on_each_member's_sign": {"agree": 3, "disagree": 0}, "on_each_pair's_order": {"agree": 3, "disagree": 0}, "mean_difference": -3.33, "mean_absolute_difference_as_percent_of_the_mean_size": 6.1, "mean_absolute_difference_in_changes_between_members_as_percent_of_their_mean_size": 16.4}}}, {"quantity": "the barrier to uniform reversal across the cation planes, in meV per formula unit", "methods_and_checks": ["DFT, from structures that the learned potential PET-MAD proposed. Each semilocal functional has its own relaxations, and any other method is a single point on those of r²SCAN+rVV10. A barrier is its top over the starting state, so it leaves out the larger climb from any lower structure on the way. Barriers have no measured values. The nearest checks against measurements follow, for r²SCAN+rVV10. The steepest slope of a uniform reversal's energy against its polarisation, on the route where it's least, against the coercive fields along c of (111) HfO2 films with Ce, Y or Zr: 7.7 times as large on 5 values (mark 50%). This missed our marks. Films switch by nuclei and moving walls."], "members": [{"member": "F", "r²SCAN+rVV10": 133.4, "r²SCAN": 144.3, "PBEsol": 136.4, "LDA": 136.4, "HSE06": 163.5}, {"member": "Cl", "r²SCAN+rVV10": 106.9, "r²SCAN": 114.9, "PBEsol": 107.4, "LDA": 107.3, "HSE06": 130.2}, {"member": "H", "r²SCAN+rVV10": 125.4, "r²SCAN": 136.1, "PBEsol": 128.4, "LDA": 127.4, "HSE06": 154.2}], "agreement": {"margin": 2.0, "all methods": {"on_each_member's_sign": {"agree": 3, "disagree": 0}, "on_each_pair's_order": {"agree": 3, "disagree": 0}}, "r²SCAN against r²SCAN+rVV10": {"on_each_member's_sign": {"agree": 3, "disagree": 0}, "on_each_pair's_order": {"agree": 3, "disagree": 0}, "mean_difference": 9.87, "mean_absolute_difference_as_percent_of_the_mean_size": 8.1, "mean_absolute_difference_in_changes_between_members_as_percent_of_their_mean_size": 10.9}, "PBEsol against r²SCAN+rVV10": {"on_each_member's_sign": {"agree": 3, "disagree": 0}, "on_each_pair's_order": {"agree": 3, "disagree": 0}, "mean_difference": 2.17, "mean_absolute_difference_as_percent_of_the_mean_size": 1.8, "mean_absolute_difference_in_changes_between_members_as_percent_of_their_mean_size": 9.4}, "LDA against r²SCAN+rVV10": {"on_each_member's_sign": {"agree": 3, "disagree": 0}, "on_each_pair's_order": {"agree": 3, "disagree": 0}, "mean_difference": 1.8, "mean_absolute_difference_as_percent_of_the_mean_size": 1.5, "mean_absolute_difference_in_changes_between_members_as_percent_of_their_mean_size": 9.8}, "HSE06 against r²SCAN+rVV10": {"on_each_member's_sign": {"agree": 3, "disagree": 0}, "on_each_pair's_order": {"agree": 3, "disagree": 0}, "mean_difference": 27.4, "mean_absolute_difference_as_percent_of_the_mean_size": 22.5, "mean_absolute_difference_in_changes_between_members_as_percent_of_their_mean_size": 25.7}}}, {"quantity": "the barrier on the lowest free path found, in meV per formula unit", "methods_and_checks": ["DFT, from structures that the learned potential PET-MAD proposed. Each semilocal functional has its own relaxations, and any other method is a single point on those of r²SCAN+rVV10. A barrier is its top over the starting state, so it leaves out the larger climb from any lower structure on the way. On a free path the rows of atoms needn't reverse in step, so its barrier depends on the cell's size. The main method is r²SCAN+rVV10. The other methods have only the saddle that is highest in the main one. Barriers have no measured values. The nearest checks against measurements follow, for r²SCAN+rVV10. The steepest slope of a uniform reversal's energy against its polarisation, on the route where it's least, against the coercive fields along c of (111) HfO2 films with Ce, Y or Zr: 7.7 times as large on 5 values (mark 50%). This missed our marks. Films switch by nuclei and moving walls."], "members": [{"member": "F", "note": "Its rows are in step at its top.", "r²SCAN+rVV10": 35.6, "r²SCAN": 34.7, "PBEsol": 33.4, "LDA": 30.0, "HSE06": 34.5}, {"member": "Cl", "note": "Not every route had a reversed state to search towards. Its own record lists a doubt. r²SCAN+rVV10 found no saddle near the free path's top, which was only relaxed across PET-MAD's path, and wasn't relaxed in other functionals. The free path's top lies at 1.79 eV a cell in PET-MAD and 1.53 in r²SCAN+rVV10, where an atom has moved 0.94 Å from the path. So the search is a poor guide here, and it wasn't tested that this saddle still joins the two states.", "r²SCAN+rVV10": 47.5, "HSE06": 58.7}, {"member": "H", "r²SCAN+rVV10": 36.5, "r²SCAN": 41.4, "PBEsol": 37.1, "LDA": 35.9, "HSE06": 47.1}], "agreement": {"margin": 2.0, "all methods": {"on_each_member's_sign": {"agree": 3, "disagree": 0}, "on_each_pair's_order": {"agree": 2, "disagree": 0, "too_close_to_tell": 1}}, "HSE06 against r²SCAN+rVV10": {"on_each_member's_sign": {"agree": 3, "disagree": 0}, "on_each_pair's_order": {"agree": 2, "disagree": 0, "too_close_to_tell": 1}, "mean_difference": 6.9, "mean_absolute_difference_as_percent_of_the_mean_size": 19.1, "mean_absolute_difference_in_changes_between_members_as_percent_of_their_mean_size": 103.4}, "r²SCAN against r²SCAN+rVV10": {"on_each_member's_sign": {"agree": 2, "disagree": 0}, "on_each_pair's_order": {"agree": 0, "disagree": 0, "too_close_to_tell": 1}, "mean_difference": 2.0, "mean_absolute_difference_as_percent_of_the_mean_size": 8.0, "mean_absolute_difference_in_changes_between_members_as_percent_of_their_mean_size": null}, "PBEsol against r²SCAN+rVV10": {"on_each_member's_sign": {"agree": 2, "disagree": 0}, "on_each_pair's_order": {"agree": 0, "disagree": 0, "too_close_to_tell": 1}, "mean_difference": -0.8, "mean_absolute_difference_as_percent_of_the_mean_size": 3.9, "mean_absolute_difference_in_changes_between_members_as_percent_of_their_mean_size": null}, "LDA against r²SCAN+rVV10": {"on_each_member's_sign": {"agree": 2, "disagree": 0}, "on_each_pair's_order": {"agree": 0, "disagree": 0, "too_close_to_tell": 1}, "mean_difference": -3.1, "mean_absolute_difference_as_percent_of_the_mean_size": 8.6, "mean_absolute_difference_in_changes_between_members_as_percent_of_their_mean_size": null}}}, {"quantity": "the polarisation that reverses by the tetragonal structure, in μC/cm²", "methods_and_checks": ["DFT, from structures that the learned potential PET-MAD proposed. Each semilocal functional has its own relaxations, and any other method is a single point on those of r²SCAN+rVV10. The nearest checks against measurements follow, for r²SCAN+rVV10. The polarisation by the tetragonal route, against spontaneous ones inferred from Y-doped HfO2 films: 12% off on 3 values (mark 20%). This met our marks. That polarisation, against √3 times the remanent one of (111) HfO2 films with Ce, Y or Zr: 2.1 times as large on 5 values (mark 20%); the changes are 46% off; 2 of 2 go the right way. This missed our marks. A remanent value counts only the part of a film that is polar and switches."], "members": [{"member": "F", "r²SCAN+rVV10": 47.6, "r²SCAN": 45.6, "PBEsol": 48.2, "LDA": 49.9}, {"member": "Cl", "r²SCAN+rVV10": 51.0, "r²SCAN": 48.5, "PBEsol": 51.2, "LDA": 53.5}, {"member": "H", "r²SCAN+rVV10": 47.5, "r²SCAN": 45.5, "PBEsol": 48.0, "LDA": 49.4}], "agreement": {"margin": 0.3, "all methods": {"on_each_member's_sign": {"agree": 3, "disagree": 0}, "on_each_pair's_order": {"agree": 2, "disagree": 0, "too_close_to_tell": 1}}, "r²SCAN against r²SCAN+rVV10": {"on_each_member's_sign": {"agree": 3, "disagree": 0}, "on_each_pair's_order": {"agree": 2, "disagree": 0, "too_close_to_tell": 1}, "mean_difference": -2.17, "mean_absolute_difference_as_percent_of_the_mean_size": 4.4, "mean_absolute_difference_in_changes_between_members_as_percent_of_their_mean_size": 14.3}, "PBEsol against r²SCAN+rVV10": {"on_each_member's_sign": {"agree": 3, "disagree": 0}, "on_each_pair's_order": {"agree": 2, "disagree": 0, "too_close_to_tell": 1}, "mean_difference": 0.433, "mean_absolute_difference_as_percent_of_the_mean_size": 0.9, "mean_absolute_difference_in_changes_between_members_as_percent_of_their_mean_size": 11.4}, "LDA against r²SCAN+rVV10": {"on_each_member's_sign": {"agree": 3, "disagree": 0}, "on_each_pair's_order": {"agree": 2, "disagree": 0, "too_close_to_tell": 1}, "mean_difference": 2.23, "mean_absolute_difference_as_percent_of_the_mean_size": 4.6, "mean_absolute_difference_in_changes_between_members_as_percent_of_their_mean_size": 17.1}}}, {"quantity": "the polarisation that reverses across the cation planes, in μC/cm²", "methods_and_checks": ["DFT, from structures that the learned potential PET-MAD proposed. Each semilocal functional has its own relaxations, and any other method is a single point on those of r²SCAN+rVV10. The nearest checks against measurements follow, for r²SCAN+rVV10. The polarisation by the tetragonal route, against spontaneous ones inferred from Y-doped HfO2 films: 12% off on 3 values (mark 20%). This met our marks. That polarisation, against √3 times the remanent one of (111) HfO2 films with Ce, Y or Zr: 2.1 times as large on 5 values (mark 20%); the changes are 46% off; 2 of 2 go the right way. This missed our marks. A remanent value counts only the part of a film that is polar and switches."], "members": [{"member": "F", "r²SCAN+rVV10": 66.4, "r²SCAN": 67.8, "PBEsol": 66.5, "LDA": 66.6}, {"member": "Cl", "r²SCAN+rVV10": 61.5, "r²SCAN": 63.3, "PBEsol": 61.8, "LDA": 61.4}, {"member": "H", "r²SCAN+rVV10": 65.1, "r²SCAN": 66.7, "PBEsol": 65.4, "LDA": 65.4}], "agreement": {"margin": 0.3, "all methods": {"on_each_member's_sign": {"agree": 3, "disagree": 0}, "on_each_pair's_order": {"agree": 3, "disagree": 0}}, "r²SCAN against r²SCAN+rVV10": {"on_each_member's_sign": {"agree": 3, "disagree": 0}, "on_each_pair's_order": {"agree": 3, "disagree": 0}, "mean_difference": 1.6, "mean_absolute_difference_as_percent_of_the_mean_size": 2.5, "mean_absolute_difference_in_changes_between_members_as_percent_of_their_mean_size": 8.2}, "PBEsol against r²SCAN+rVV10": {"on_each_member's_sign": {"agree": 3, "disagree": 0}, "on_each_pair's_order": {"agree": 3, "disagree": 0}, "mean_difference": 0.233, "mean_absolute_difference_as_percent_of_the_mean_size": 0.4, "mean_absolute_difference_in_changes_between_members_as_percent_of_their_mean_size": 4.1}, "LDA against r²SCAN+rVV10": {"on_each_member's_sign": {"agree": 3, "disagree": 0}, "on_each_pair's_order": {"agree": 3, "disagree": 0}, "mean_difference": 0.133, "mean_absolute_difference_as_percent_of_the_mean_size": 0.3, "mean_absolute_difference_in_changes_between_members_as_percent_of_their_mean_size": 8.2}}}]}